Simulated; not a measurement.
{"step": "Co(CH2CHCH)(CO)3* → Co(CO)3* + CH2CHCH*", "face": "CoSi₂(111)", "about": "Part of a network of reactions for the thermal atomic layer deposition of CoSi2 on itself. The slab was cut from the crystal at rev-vdW-DF2's lattice (a = 5.349 Å), and is 10.7 Å thick, with its lowest 50% of atoms held and Si outermost. In rev-vdW-DF2 it had the lowest surface energy of 18 endings of 9 low-index faces that aren't polar, each in its smallest cell, at chemical potentials midway between those of the film's equilibria with its two neighbouring solids. In rev-vdW-DF2's tests of this slab with Cl, CO and an adatom, a finer k-mesh than the energies' moved an energy of adsorption by up to 0.02 eV (1.6%), a wider cell (where the site was the same) by 0.01 eV (1.2%), and more held layers by 0.09 eV (7.5%), where the percentages are of those energies' mean size.", "method": "Plane-wave PAW DFT in our DFT code. rev-vdW-DF2 made the structures and vibrations, from starts that learned potentials proposed, and r²SCAN+rVV10, optB88-vdW and RPBE are single points on those structures. optB88-vdW is close kin to rev-vdW-DF2, so their agreement shows little, and RPBE has no dispersion, so it binds large fragments too weakly. A star marks what is adsorbed. Each fragment is alone in its cell on a clean face, where a film that grows is crowded and rough. Energies are electronic, with no zero-point energy unless they say so. The slab is Co48Si96, with its lowest 72 atoms held, in a cell of 1.49 nm² by 27.5 Å, with a dipole correction. Its k-mesh is 2×2 shifted for structures and 3×3 shifted for energies, which are extrapolated from a Gaussian smearing of 0.2 eV. Each energy had a search for lower electronic states. rev-vdW-DF2's also tested for a magnet, and the other methods have spin only where it found one. Wavenumbers are with the slab held still, so by the reduced mass the stretch of a bond to one of its atoms is too low, by up to about half where that atom is much the lighter. Reactants and products are each at their lowest found, and apart, from runs that aren't among those timed here. Atoms count as bonded within 1.22 times the sum of their covalent radii plus 0.1 Å, and hollows of different stacking aren't told apart.", "search": "The learned potential PET-MAD began 32 scans, and refined the lowest, which it also tried at 24 other places. Another learned potential climbed from 32 copies of the lowest tops. DFT tried 3 of the lowest paths, and a lower one may exist. Moves between sites and conformers are taken to be faster than the step. One calculator jumped between all these structures, which is the likely cause of any warning on its trajectory's energy.", "known_errors": ["Against 15 barriers of small molecules on Ru, Rh, Ir and NiAl, derived from measurements (three are those of functionals that match molecular beams, one of them RPBE), the mean absolute error was 0.41 eV (46% of the mean size) in rev-vdW-DF2, 0.50 (55%) in r²SCAN+rVV10, 0.35 (39%) in optB88-vdW and 0.16 (18%) in RPBE. On average rev-vdW-DF2 put the 7 from the gas 0.56 eV (77%) too low, the 5 splittings on the surface 0.29 eV (31%) too low and the 3 recombinations 0.28 eV (22%) too high. In rev-vdW-DF2, 29 differences between them of over 0.2 eV (0.87 on average) were 58% off, and 86% had the right sign. So rev-vdW-DF2 missed our pass mark (0.2 eV and 25%, with differences under 50% off and 85% right in sign). RPBE met it. Trends between faces are barely tested. No measured case had a halogen, a precursor or a large ligand, or was on Mo or a silicide.", "In all 26 whole reactions that were checked against tabulated enthalpies (of metal halides, carbonyls and RuO₄), all four methods put the way from the gaseous precursor to the film too far uphill, by a mean 1.6 to 1.9 eV a molecule (47% to 57% of the mean size). Their spread doesn't show this error, and how it's shared among the steps is unknown.", "A random 162 steps were searched again on PET-MAD alone, about three times as hard and from another seed. In rev-vdW-DF2 its top was over 0.1 eV lower (about 14% of a typical barrier) in 24, and that much higher in 11. Only 10 of the lower ones were converged saddles that lead to the products, and those were at most 0.5 eV lower.", "As a test of the program alone, VASP made r²SCAN+rVV10 single points on the same structures for 1099 steps of smaller fragments without spin. Its barriers differed from our DFT code's by a mean 0.004 eV (0.6% of their mean size), and by at most 0.03."], "outcome": "The top is a saddle that was converged on DFT's forces, with a negative curvature along its mode. DFT relaxations from its two sides gave the structures before and after it. Those could stop at 0.05 eV/Å, so either may be a shelf and no true minimum.", "top_above_the_reactants_eV": {"rev-vdW-DF2": 0.37, "r²SCAN+rVV10": 0.44, "optB88-vdW": 0.34, "RPBE": 0.38, "range": "0.10 eV, 26% of their mean size (0.10 eV without RPBE)"}, "reaction_energy_eV": {"rev-vdW-DF2": -0.46, "r²SCAN+rVV10": -0.26, "optB88-vdW": -0.57, "RPBE": -0.68, "range": "0.42 eV, 85% of their mean size (0.31 eV without RPBE)", "signs": "agree"}, "rates": {"about": "By transition-state theory, at kT/h over the highest in free energy of the top and the two sides, with no tunnelling, diffusion or count of equivalent paths. Where two fragments meet, a constant is per site, and is to be multiplied by both coverages. The adsorbate's atoms vibrate harmonically on a rigid slab, with imaginary modes and those under 50 cm⁻¹ raised to that, which understates the entropy of what is loosely bound.", "°C": [200, 300, 400], "forward": {"rev-vdW-DF2_zero_point_change_to_the_top_eV": -0.01, "rev-vdW-DF2_prefactor_over_the_top_at_300_°C_per_s": "3.6e+12", "log10_rate_constant_per_s": {"rev-vdW-DF2": [8.7, 9.4, 9.9], "r²SCAN+rVV10": [7.9, 8.8, 9.3], "optB88-vdW": [9.0, 9.6, 10.1], "RPBE": [8.5, 9.3, 9.8], "range": [1.1, 0.8, 0.8], "range_without_RPBE": [1.1, 0.8, 0.8]}}, "backward": {"rev-vdW-DF2_zero_point_change_to_the_top_eV": 0.0, "rev-vdW-DF2_prefactor_over_the_top_at_300_°C_per_s": "2.4e+11", "log10_rate_constant_per_s": {"rev-vdW-DF2": [2.6, 4.1, 5.2], "r²SCAN+rVV10": [4.1, 5.3, 6.2], "optB88-vdW": [1.8, 3.4, 4.6], "RPBE": [0.1, 2.0, 3.4], "range": [4.0, 3.3, 2.8], "range_without_RPBE": [2.3, 1.9, 1.6]}}}, "in_rev-vdW-DF2": {"apart": {"Co(CH2CHCH)(CO)3*": "Co to 1 Co and 1 Si; C to 1 Co and 1 Si (×2); C to 1 Si; O to 1 Si", "Co(CO)3*": "Co to 1 Co and 3 Si", "CH2CHCH*": "C to 1 Co and 1 Si; C to 1 Co; C to 1 Si"}, "along_the_path": {"before": {"eV_against_the_top_on_the_structures_mesh": -0.1, "parting_Co1–C2_Å": 2.21, "bonded": "Co to 1 Co and 1 Si; C to 1 Co and 1 Si (×2); C to 1 Co; C to 1 Si; O to 1 Si"}, "top": {"eV_against_the_top_on_the_structures_mesh": 0.0, "parting_Co1–C2_Å": 2.7, "bonded": "Co to 1 Co and 1 Si; C to 1 Co and 1 Si (×2); C to 1 Co; C to 1 Si; O to 1 Si"}, "after": {"eV_against_the_top_on_the_structures_mesh": -1.41, "parting_Co1–C2_Å": 3.81, "bonded": "Co to 3 Co and 4 Si; C to 1 Co and 1 Si; C to 1 Co (×2); C to 1 Si"}}, "at_the_top": {"bonds_to_the_slab_Å": {"Co1–Si(s)": [2.39], "Co1–Co(s)": [2.56], "C2–Si(s)": [1.88], "C2–Co(s)": [2.14], "C4–Co(s)": [2.25], "C6–Si(s)": [1.92], "C11–Co(s)": [1.88], "C11–Si(s)": [2.15], "O12–Si(s)": [1.81]}, "own_bonds_Å": {"C2–C4": 1.41, "C4–C6": 1.49, "Co1–C9": 1.8, "C9–O10": 1.15, "Co1–C11": 1.76, "C11–O12": 1.29, "Co1–C13": 1.75, "C13–O14": 1.15}, "bader_charge_e": -2.19, "bader_charges_e": {"Co1": 0.47, "C2": -0.77, "C4": -0.09, "C6": -0.59, "C9": 0.88, "O10": -1.12, "C11": 0.28, "O12": -1.28, "C13": 0.95, "O14": -1.11}, "work_function_eV": {"clean": 5.15, "with_it": 5.07}, "d_band_centre_of_the_bonded_atoms_when_clean_eV": -1.25, "largest_move_of_a_slab_atom_Å": 0.3, "wavenumbers_cm-1": "65i 34 51 64 100 129 140 158 166 208 235 326 365 387 410 439 449 456 482 497 532 549 551 560 701 704 814 907 948 1040 1065 1205 1281 1343 1389 1397 1971 2019 2950 2982 2994 3059", "structure_Å": "Co1 0.00 0.00 1.99; C2 2.30 1.29 1.43; H3 2.25 2.35 1.76; C4 3.52 0.66 1.76; H5 4.26 1.32 2.23; C6 3.86 -0.79 1.85; H7 4.67 -0.98 2.56; H8 3.00 -1.43 2.08; C9 -1.18 1.26 2.50; O10 -1.95 1.95 3.00; C11 0.45 -1.58 1.34; O12 0.98 -2.71 1.66; C13 0.51 -0.43 3.61; O14 0.90 -0.73 4.65; Co(s) 0.03 -0.95 -0.38; Si(s) 0.99 1.06 0.10; Co(s) 3.29 1.07 -0.45; Si(s) 4.40 -1.03 0.03; Si(s) 1.17 -2.99 -0.12"}}, "notes": ["Whatever has over nine atoms other than H is in a wider cell than the rest. Each energy is taken against its own cell's clean slab.", "Past the top further bonds part, to give Co(CO)2* + CH2CHCH* + CO*, so the path doesn't end at the equation's products, and any backward rate follows only from detailed balance."], "run_times": ["a search for a fragment's poses with the learned potential PET-MAD (158 atoms): 2,129 s on 16 vCPUs (AMD EPYC).", "a search for a step's saddles with the learned potential PET-MAD (158 atoms): 3,330 s on 16 vCPUs (AMD EPYC).", "rev-vdW-DF2 search for a saddle and its ends in our DFT code, with the learned potential PET-MAD choosing the steps (158 atoms): 3,075 s on 16 vCPUs (AMD EPYC).", "rev-vdW-DF2 relaxation of a slab in our DFT code (144 atoms): 66 s on 16 vCPUs (AMD EPYC).", "rev-vdW-DF2 single point on a slab in our DFT code, with a search for lower electronic states, 3 runs (144 to 158 atoms): 46 to 805 s each on 16 vCPUs (AMD EPYC).", "r²SCAN+rVV10 single point on a slab in our DFT code, with a search for lower electronic states, 2 runs (144 to 158 atoms): 345 to 559 s each on 16 vCPUs (AMD EPYC).", "optB88-vdW single point on a slab in our DFT code, with a search for lower electronic states, 2 runs (144 to 158 atoms): 118 to 154 s each on 16 vCPUs (AMD EPYC).", "RPBE single point on a slab in our DFT code, with a search for lower electronic states, 2 runs (144 to 158 atoms): 107 to 171 s each on 16 vCPUs (AMD EPYC, Intel Xeon).", "searches for saddles and their ends with a learned potential, and not DFT (158 atoms): 18 s on one shared H100.", "rev-vdW-DF2 force constants of an adsorbate by finite differences in our DFT code, 3 runs (158 atoms): 1,032 to 1,139 s each on 16 vCPUs (AMD EPYC)."]}